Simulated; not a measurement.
{"formula": "AgNpO2(SeO3)", "space_group": "P-1", "property": "orbital make-up of the electronic states", "method": {"name": "r²SCAN+U (U = 1 eV on Np), with Löwdin's projections of the states", "program": "dft", "known_error": "We haven't tested it with a U on an f shell, and without a U another choice of orbitals often changes a share by 10 to 60% of itself, and typically moves a centre by 0.1 eV, or by 0.3 for an early metal's d and 0.7 for a metal's p."}, "notes": ["The DFT code projects the states on free atoms' orbitals, made orthogonal by Löwdin's method, and our own script averages over energy, so counts and shares are approximate.", "A shell's centre is the mean energy of the middle 80% of its filled states, over all its element's atoms, and its marks are the means around their 10% and 90% points. Its count includes its share of the bonds, so a formally empty shell has one too.", "What a shell has below the lowest energy that is counted, as in the 2s bands of N, O and F, is left out, so its count can be short.", "Energies are from the valence-band top, and states are counted down to −12 eV. A shell may have gaps between its marks, so its centre is a mean and needn't be a level. Weight in a distant band can pull a mark far out, and the centre too.", "The U lowers the filled states of the shell that it acts on and raises the empty ones, so these figures depend on its size.", "In reality the 5f states of Np are much changed by spin–orbit coupling and by correlation, which are left out, so their figures are only a rough guide.", "The shares of the highest filled and the lowest empty state are means over any states that are degenerate with them. Those within 0.3 eV can differ, since a flatter band nearby can outweigh that state.", "The rest of the states lies in shells that aren't named, such as most elements' outer s, or in no orbital, as between the atoms. Most metals' empty p shells aren't projected on, so their neighbours' counts and shares take in part of that weight.", "The d shell of Np is wide enough to take in part of the neighbours' states, so its weight in the filled states can be too high.", "These states are calculated without spin–orbit coupling, which would split Se 4p.", "The remaining notes are on the crystal's structure and ground state.", "The ground state's moments on neptunium are the spins alone, without the orbital moments that spin–orbit coupling brings. The real moments on neptunium, and their order, may be quite different, or they may vanish.", "With spin–orbit coupling a gap in r²SCAN+U is usually too narrow, so it needn't be nearer the real one than the gap without.", "r²SCAN+U can choose the wrong magnetic order, or give one to a crystal that really has none."], "caution": "The crystal's structure or ground state is in some doubt; see the notes after the results.", "values": {"filled_shells": {"Ag 4d": {"electrons_per_atom": 9.9, "centre_eV": -1.59, "lower_mark_eV": -3.3, "upper_mark_eV": -0.5}, "Np 6d": {"electrons_per_atom": 1.5, "centre_eV": -4.03, "lower_mark_eV": -6.1, "upper_mark_eV": -2.2}, "Np 5f": {"electrons_per_atom": 3.7, "centre_eV": -1.29, "lower_mark_eV": -3.4, "upper_mark_eV": -0.2}, "Se 4p": {"electrons_per_atom": 2.1, "centre_eV": -5.38, "lower_mark_eV": -6.7, "upper_mark_eV": -1.7}, "O 2p": {"electrons_per_atom": 4.7, "centre_eV": -3.26, "lower_mark_eV": -6.0, "upper_mark_eV": -1.2}}, "shares_within_0.3_eV_of_the_valence_band_top_percent": {"Np 5f": 54, "Ag 4d": 21, "O 2p": 21, "Se 4p": 1, "the rest": 2}, "shares_within_0.3_eV_of_the_conduction_band_bottom_percent": {"Np 5f": 89, "O 2p": 6, "Np 6d": 1, "Se 4p": 1, "the rest": 2}, "shares_of_the_highest_filled_state_percent": {"Np 5f": 48, "O 2p": 28, "Ag 4d": 20, "Se 4p": 1, "the rest": 2}, "shares_of_the_lowest_empty_state_percent": {"Np 5f": 88, "O 2p": 7, "Np 6d": 2, "Se 4p": 1, "the rest": 2}, "other_spins_edge_below_the_valence_band_top_eV": 0.12, "other_spins_edge_above_the_conduction_band_bottom_eV": 0.37, "top_and_bottom_have_opposite_spins": false}, "structure": {"cell": {"a": 7.157, "b": 8.39, "c": 8.369, "alpha": 89.42, "beta": 77, "gamma": 76.95}, "sites": [["Ag", "2i", 0.1089, 0.0974, 0.1024], ["Ag", "2i", 0.1893, 0.0228, 0.5038], ["Np", "2i", 0.3827, 0.2842, 0.7637], ["Np", "2i", 0.495, 0.7575, 0.7573], ["Se", "2i", 0.0921, 0.6319, 0.6169], ["Se", "2i", 0.1515, 0.7156, 0.1556], ["O", "2i", 0.0859, 0.1782, 0.7737], ["O", "2i", 0.1095, 0.5162, 0.7806], ["O", "2i", 0.1476, 0.2555, 0.3291], ["O", "2i", 0.1996, 0.7854, 0.6591], ["O", "2i", 0.2172, 0.8315, 0.9894], ["O", "2i", 0.261, 0.7905, 0.2901], ["O", "2i", 0.3606, 0.2622, 0.9898], ["O", "2i", 0.41, 0.3002, 0.5381], ["O", "2i", 0.4789, 0.9815, 0.723], ["O", "2i", 0.4952, 0.4634, 0.2176]], "relaxed_in": "r²SCAN+U (U = 1 eV on Np)", "starting_structure": "a measured one from the Crystallography Open Database"}, "ground_state": {"method": "r²SCAN+U", "program": "dft", "energy_above_hull_meV_per_atom": 0, "magnetic_order": "ferromagnetic"}, "notes_on_the_results": {"notes": ["The remaining notes are on the crystal's structure and ground state.", "The electrons with a U may settle in several states, and this is the lowest that a search found in this cell.", "The ground state's band edges weren't searched for again with spin–orbit coupling, so its gap with that may be too wide."]}, "run_times": {"this_property": ["r²SCAN+U single point with density of states (32 atoms, 36 k-points, 392-point k-mesh for the density of states, spin-polarised): 5.2 min on 16 vCPUs (AMD EPYC)."]}}